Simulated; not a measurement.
{"title": "Selective deposition: binding and first reactions of SiMe₂(tBu)(NMe₂) [(tert-butyl)(dimethylamino)dimethylsilane] on bare W(110)", "notation": "A star marks what is bound to the surface. Me is methyl, tBu is tert-butyl and NMe₂ is dimethylamido.", "series": [{"series": "Selective deposition: SiMe₂(tBu)(NMe₂) [(tert-butyl)(dimethylamino)dimethylsilane] on each surface", "what_changes": "the surface"}, {"series": "Selective deposition: each inhibitor on bare W(110)", "what_changes": "the inhibitor"}], "method": {"slab": "The slab was cut from the bulk crystal, with 4 atomic layers. The lowest 2 are held at the bulk's places. For this record DFT relaxed all but the 32 held atoms of the slab's 64 (W₆₄), in a periodic cell of 10.95 by 10.95 Å at 109° (1.13 nm²) that is 27.5 Å high.", "dft": "Plane-wave PAW DFT, with a cutoff of 510 eV (around which the plane waves fade out), a 3×3 mesh of k-points centred on Γ, Gaussian smearing of 0.2 eV and a dipole correction. Each gas is one molecule in a box, at the same cutoff. Structures were converged on r²SCAN+rVV10's own forces, to 0.03 eV/Å unless a doubt says otherwise, by our optimiser, in which a learned potential only chooses the next point. Each energy is then a single point with a search for lower electronic states, magnetic ones included. The values in optB88-vdW, rev-vdW-DF2 and RPBE are such single points on r²SCAN+rVV10's structures, and not those methods' own minima or saddles. RPBE has no dispersion term, so can put a state that dispersion binds, as it does a large adsorbed molecule, far too high.", "search_for_poses": "Poses of the whole molecule were proposed by the learned potential PET-MAD-S 1.6.0 and another learned potential, from 240 starts and by brief heating. DFT relaxed 6 of the lowest. The bound state is the lowest that stayed whole, of those and of the reactions' own starts, and a lower one may exist.", "search_for_reactions": "The sorts of reaction were chosen by rule, from the molecule's groups and the face's sites. Each was searched with the potential PET-MAD (PET-MAD-S 1.6, learned from r²SCAN without spin), with D3(BJ) added, from many docked starts at a few sites of each kind and from the lowest poses, by climbing from half-made bonds and by driving them. DFT followed the likeliest paths of the likeliest sorts, going by their tops and by how firmly their products are held. A product is its own path's, where one was joined, and a lower one may lie at another site. A saddle has a negative curvature in DFT, and was followed down on both sides. No barrier was searched for between the gas, the bound state and a path's own start. A lower path, or another reaction altogether, may exist.", "warnings": "The optimiser's points go through the program's interface for dynamics, which can warn of a trajectory's energy whenever the search jumps to an unrelated structure. A real change of electronic state at a given structure shows against its single point, and is then listed as a doubt.", "states": "All of these are r²SCAN+rVV10's, unless a key names another method. An atom's number is its place in the cell, and a bonded neighbour is any atom within about 1.3 times the sum of the covalent radii, which at a saddle can be a mere contact. Energies count from the surface before the step, with any arriving gas far away. An imaginary wavenumber is from DFT's curvature along a direction that the optimiser's model gave, so its size is a lower limit. Where a molecule has no bound empty level, its LUMO is a state of its box. A d band's centre is taken from 10 eV below the Fermi level to 5 eV above. The dipole is the whole cell's, and is positive where its positive end is on top. Lists of vibrations hold the other atoms still, and so can give a smaller imaginary one. Positions are those of the molecule and the atoms that hold it, with the vacuum along +z."}, "known_errors": ["This method's transition states missed our check against measurements: r²SCAN+rVV10 put 18 of 19, mostly of small molecules on silicon and metals, lower against the gas than experiments do, and was off by 0.38 eV on average (76% of their mean size, or 3.7 decades in a rate at 250 °C), and rev-vdW-DF2 by 0.30 eV (59%). A second check judged r²SCAN+rVV10's mean errors by pass marks that we fixed beforehand. Its measurements are mostly of small molecules, and its desorptions mostly of weakly bound ones, near 200 K. The 55 free-energy barriers to desorption from metals were 22% off, mostly too high, which passes, but is no better than guessing one value for all (rev-vdW-DF2 was 30% off, mostly too low, and misses). Without Au and Ag r²SCAN+rVV10's error is 32%, which would miss. The 31 on bare oxides and graphite were 18% off, which passes (rev-vdW-DF2 was 29% off, and misses). The 20 prefactors of desorption were 1.5 decades off, mostly too high, which only just passes, but is no better than guessing one value for all. The 16 free-energy barriers to a first reaction on metals were 26% off, mostly too low, which misses (rev-vdW-DF2 was 26% off, mostly too low, and misses). The 14 free-energy barriers to a layer's decomposition on metals were 51% off, mostly too high, which misses, and is no better than guessing one value for all (rev-vdW-DF2 was 50% off, and misses). The worst was four times too high, in a perfect layer that left its fragments no free site, and 3 more layers gave no value. The 10 chances that a precursor reacts at a collision were 4.2 decades off, too high in 8, which misses, and is no better than guessing one value for all (rev-vdW-DF2 was 4.0 decades off, too high in 8, and misses). About half of those references are our estimates from the dose that saturates a face, whereas the calculation is for its best site. The 12 chances that H₂ or CH₄ reacts at a collision with a metal were 1.6 decades off, too high in 12, which passes (rev-vdW-DF2 was 1.0 decades off, too high in 10, and passes). The 43 full layers' densities were 27% off, which misses. On metals the outcome was right for 42 of 43 molecules that react on heating, and 18 of 27 that leave whole, which misses. Another 5 of its slowest cases hadn't ended. No rate was checked for a precursor of Mo, Ru or Hf, on a native oxide, or for any precursor on a layer.", "In r²SCAN+rVV10, 39 bound states moved by 0.02 eV on average (1% of the binding), and by 0.2 eV at most. The tops of 34 fastest reactions moved by 0.11 eV (11% of the barrier): four were lower by 0.1 to 0.5 eV, and three were higher, the worst by 0.8 and 1.2 eV. Once a slower reaction's top fell by 0.5 eV, which made it the fastest. Both searches share their potentials and their rules for sites, so they can miss the same path.", "Outside the rates, energies are electronic ones, extrapolated to no smearing, with no zero-point, thermal or entropy terms and no spin–orbit coupling. They hold for this slab and coverage, and the slab's size wasn't varied for this case.", "The face is one ideal slab, without steps, defects or impurities other than any that its description names, and it carries one such molecule in each cell.", "These are calculated steps on ideal slabs, and no forecast of whether or where a film grows, even where the methods agree. A rule that we built on such steps called 22 of 50 published cases of selective deposition rightly (44%), where always saying “no selectivity” gets 25."], "binding": {"value": {"quantity": "adsorption energy, which is negative where it binds. With its sign turned it's the barrier to desorption, if none lies in the way of adsorption", "eV": {"r²SCAN+rVV10": -1.25, "optB88-vdW": -0.99, "rev-vdW-DF2": -0.95, "RPBE": 0.8}, "agreement": "The slab's 3 methods with dispersion agree on the sign, and span 0.30 eV, or 24% of r²SCAN+rVV10's value. RPBE, without dispersion, has the opposite sign to r²SCAN+rVV10."}, "relaxed_poses_above_the_lowest_in_r²SCAN+rVV10_eV": "0.00, 0.00, 0.07, 0.11, 0.21, 0.24. These are the relaxations' own energies, before any search for a lower magnetic state.", "held_by": "1 bond between its N and the face's W", "shortest_distances_Å": {"its N to the face's W": 2.48}, "its_most_stretched_bond": "Si–N, by 6%", "states": {"the surface alone": {"bonded_neighbours_Å": {"W49": "10 W at 2.68 to 3.16", "W53": "10 W at 2.68 to 3.16"}, "bader_charges_e": {"W49": -0.06, "W53": -0.06}, "work_function_eV": 4.99, "d_band_centres_from_the_fermi_level_eV": {"W49": -0.2, "W53": -0.2}, "dipole_e_Å": 0.06}, "the free molecule": {"bonded_neighbours_Å": {"Si65": "N88 1.73, C66 1.87, C70 1.87, C75 1.91", "H67": "C66 1.09", "N88": "C87 1.45, C89 1.45, Si65 1.73"}, "bader_charges_e": {"Si65": 2.99, "H67": 0.0, "N88": -1.53}, "homo_lumo_gap_eV": {"r²SCAN+rVV10": 4.62}}, "the bound molecule": {"bonded_neighbours_Å": {"W49": "N88 2.48, 10 W at 2.74 to 3.21", "W53": "10 W at 2.70 to 3.19", "Si65": "N88 1.83, C66 1.86, C70 1.86, C75 1.92", "H67": "C66 1.12", "N88": "C89 1.48, C87 1.48, Si65 1.83, W49 2.48"}, "bader_charges_e": {"W49": 0.18, "W53": 0.03, "Si65": 2.94, "H67": -0.02, "N88": -1.44, "sum over the atoms from the gas": -0.09}, "work_function_eV": 3.43, "dipole_e_Å": 1.04}}, "vibrations": {"method": "r²SCAN+rVV10, harmonic, with imaginary wavenumbers written as negative", "moving_atoms": "C8H21NSi", "zero_point_energy_less_the_reactants_eV": 0.0, "wavenumbers_per_cm": [3115, 3104, 3099, 3098, 3096, 3084, 3075, 3071, 3065, 3055, 3049, 3016, 3005, 3000, 2999, 2996, 2989, 2926, 2831, 2765, 2700, 1513, 1510, 1502, 1500, 1491, 1481, 1478, 1477, 1474, 1450, 1439, 1427, 1419, 1418, 1402, 1397, 1386, 1382, 1375, 1268, 1227, 1220, 1210, 1204, 1189, 1134, 1112, 1066, 1027, 1017, 1017, 954, 951, 941, 905, 830, 823, 790, 776, 715, 687, 678, 606, 550, 456, 422, 403, 397, 365, 355, 352, 338, 322, 295, 288, 268, 251, 244, 232, 230, 220, 209, 197, 189, 178, 120, 89, 83, 76, 54, 30, 25]}, "positions_Å": "W49 3.65 5.16 12.76; W53 6.39 5.17 12.67; Si65 4.64 4.64 16.24; C66 6.29 5.15 15.56; H67 6.59 4.42 14.77; H68 7.10 5.09 16.29; H69 6.30 6.17 15.16; C70 4.36 2.80 16.17; H71 3.98 2.47 15.20; H72 3.64 2.46 16.92; H73 5.30 2.27 16.35; C74 5.22 6.59 18.29; C75 4.63 5.19 18.08; C76 5.57 4.18 18.78; C77 3.27 5.12 18.78; H78 5.34 6.79 19.36; H79 6.21 6.69 17.83; H80 4.59 7.38 17.88; H81 6.56 4.15 18.33; H82 5.69 4.48 19.82; H83 5.16 3.17 18.77; H84 2.58 5.89 18.44; H85 2.78 4.15 18.64; H86 3.41 5.27 19.86; C87 2.01 4.84 15.57; N88 3.33 5.42 15.21; C89 3.26 6.86 15.52; H90 1.77 5.01 16.62; H91 1.22 5.36 14.99; H92 1.98 3.78 15.35; H93 4.23 7.35 15.36; H94 2.49 7.34 14.88; H95 2.93 7.04 16.54"}, "reactions": [{"sort": "scission of one of its C–H bonds", "equation": "SiMe₂(tBu)(NMe₂) → C₈H₂₀NSi* + H*, by C–H scission", "reacting_bonds": {"where_the_path's_search_began": "at a C bonded to three H and one Si, over one W atom", "bonds_to_break": ["C66–H67"], "pairs_that_the_search_drew_together": ["H67–W53", "C66–W53"]}, "outcome": "One saddle was found on the path. The product has a lower form, which a learned potential found and DFT relaxed, and the way to it wasn't calculated. The reaction energy is that form's.", "values": [{"quantity": "barrier, from the bound molecule to the highest saddle", "eV": {"r²SCAN+rVV10": 0.35, "optB88-vdW": 0.44, "rev-vdW-DF2": 0.36, "RPBE": 0.55}, "agreement": "The slab's 3 methods with dispersion span 0.09 eV, or 26% of r²SCAN+rVV10's value."}, {"quantity": "energy of the highest saddle, from the reactants apart", "eV": {"r²SCAN+rVV10": -0.9, "optB88-vdW": -0.55, "rev-vdW-DF2": -0.59, "RPBE": 1.35}, "agreement": "The slab's 3 methods with dispersion agree on the sign, and span 0.35 eV, or 39% of r²SCAN+rVV10's value. RPBE, without dispersion, has the opposite sign to r²SCAN+rVV10."}, {"quantity": "reaction energy with all the products on the surface, from the reactants apart", "eV": {"r²SCAN+rVV10": -2.43, "optB88-vdW": -1.9, "rev-vdW-DF2": -1.98, "RPBE": 0.05}, "agreement": "The slab's 3 methods with dispersion agree on the sign, and span 0.53 eV, or 22% of r²SCAN+rVV10's value. RPBE, without dispersion, has the opposite sign to r²SCAN+rVV10."}], "states": [{"state": "the path's start", "is": "a minimum", "energy_eV": -1.25, "lengths_Å": {"C66–H67": 1.12, "H67–W53": 2.22, "C66–W53": 2.89}, "bonded_neighbours_Å": {"W53": "10 W at 2.70 to 3.19", "C66": "H68 1.09, H69 1.09, H67 1.12, Si65 1.86", "H67": "C66 1.12"}, "bader_charges_e": {"W53": 0.03, "C66": -0.82, "H67": -0.03, "sum over the atoms from the gas": -0.09}, "work_function_eV": 3.42, "dipole_e_Å": 1.04, "other_bonds_since_the_reactants": "W49–N88 formed"}, {"state": "the saddle", "is": "a saddle", "energy_eV": -0.9, "lengths_Å": {"C66–H67": 1.37, "H67–W53": 1.83, "C66–W53": 2.44}, "imaginary_wavenumber_per_cm": 900, "bonded_neighbours_Å": {"W53": "H67 1.83, C66 2.44, 10 W at 2.74 to 3.20", "C66": "H69 1.09, H68 1.10, H67 1.37, Si65 1.86, W53 2.44", "H67": "C66 1.37, W53 1.83"}, "bader_charges_e": {"W53": 0.22, "C66": -1.0, "H67": -0.09, "sum over the atoms from the gas": -0.37}, "work_function_eV": 3.49, "dipole_e_Å": 0.99, "other_bonds_since_the_reactants": "W49–N88 formed"}, {"state": "the path's end", "is": "a minimum", "energy_eV": -1.95, "lengths_Å": {"C66–H67": 2.43, "H67–W53": 2.09, "C66–W53": 2.21}, "bonded_neighbours_Å": {"W53": "H67 2.09, C66 2.21, 10 W at 2.73 to 3.24", "C66": "H69 1.10, H68 1.10, Si65 1.83, W53 2.21", "H67": "W57 1.88, W58 1.94, W53 2.09"}, "bader_charges_e": {"W53": 0.44, "C66": -1.19, "H67": -0.48, "sum over the atoms from the gas": -0.97}, "work_function_eV": 3.68, "dipole_e_Å": 0.87, "other_bonds_since_the_reactants": "W49–N88, W57–H67 and W58–H67 formed"}, {"state": "the settled product", "bonded_neighbours_Å": {"W53": "C66 2.29, 10 W at 2.67 to 3.21, Si65 3.14", "C66": "H68 1.12, H69 1.15, Si65 1.90, W53 2.29, W54 2.29", "H67": "W58 1.90, W62 2.04, W57 2.06"}, "bader_charges_e": {"W53": 0.2, "C66": -1.25, "H67": -0.5}, "work_function_eV": 3.56, "dipole_e_Å": 0.95}], "vibrations_at_its_top": {"method": "r²SCAN+rVV10, harmonic, with imaginary wavenumbers written as negative", "moving_atoms": "C8H21NSiW", "zero_point_energy_less_the_reactants_eV": -0.12, "wavenumbers_per_cm": [3112, 3103, 3097, 3095, 3087, 3085, 3072, 3064, 3058, 3054, 3039, 3026, 3003, 2998, 2995, 2986, 2974, 2899, 2847, 2790, 1748, 1509, 1505, 1502, 1496, 1485, 1480, 1477, 1472, 1465, 1451, 1430, 1421, 1414, 1394, 1390, 1385, 1381, 1369, 1257, 1228, 1209, 1200, 1188, 1145, 1114, 1110, 1078, 1070, 1026, 1017, 1016, 953, 949, 939, 904, 820, 785, 762, 725, 677, 631, 616, 556, 532, 475, 410, 403, 384, 372, 354, 348, 342, 340, 331, 300, 277, 266, 256, 242, 231, 220, 211, 196, 180, 145, 139, 124, 121, 110, 100, 85, 60, 51, 31, -905]}, "positions_Å": {"the saddle": "W49 3.64 5.17 12.76; W53 6.39 5.19 12.75; Si65 5.00 4.56 15.88; C66 6.58 5.28 15.18; H67 7.52 5.36 14.18; H68 7.34 4.73 15.75; H69 6.65 6.32 15.50; C70 4.78 2.72 15.71; H71 5.74 2.20 15.65; H72 4.15 2.38 14.86; H73 4.25 2.31 16.58; C74 6.19 3.84 18.29; C75 5.17 4.88 17.78; C76 3.88 4.68 18.59; C77 5.74 6.27 18.13; H78 6.40 4.03 19.35; H79 5.81 2.82 18.21; H80 7.14 3.88 17.75; H81 3.39 3.73 18.36; H82 4.11 4.67 19.66; H83 3.16 5.48 18.42; H84 6.74 6.41 17.72; H85 5.11 7.09 17.77; H86 5.82 6.37 19.22; C87 2.27 4.71 15.62; N88 3.53 5.35 15.14; C89 3.46 6.77 15.55; H90 2.15 4.85 16.69; H91 1.41 5.20 15.13; H92 2.26 3.65 15.37; H93 4.39 7.29 15.32; H94 2.63 7.27 15.03; H95 3.25 6.86 16.63", "the settled product": "W49 3.67 5.16 12.79; W53 6.42 5.19 12.66; W54 5.44 7.78 12.62; W57 9.18 5.13 12.65; W58 8.22 7.74 12.70; W62 10.96 7.73 12.66; Si65 5.64 5.53 15.69; C66 6.41 6.69 14.39; H67 9.50 6.83 13.77; H68 7.35 7.07 14.84; H69 5.67 7.54 14.63; C70 6.44 3.86 15.97; H71 6.26 3.52 16.99; H72 7.52 3.95 15.83; H73 6.10 3.08 15.28; C74 7.39 6.34 17.67; C75 5.89 6.47 17.36; C76 5.13 5.83 18.53; C77 5.56 7.97 17.30; H78 7.61 6.91 18.58; H79 7.70 5.31 17.84; H80 8.02 6.75 16.87; H81 5.33 4.76 18.62; H82 5.44 6.30 19.46; H83 4.05 5.96 18.45; H84 6.14 8.49 16.53; H85 4.50 8.17 17.11; H86 5.81 8.43 18.26; C87 3.35 4.06 15.85; N88 3.88 5.29 15.20; C89 3.03 6.41 15.68; H90 3.43 4.12 16.94; H91 2.30 3.95 15.57; H92 3.88 3.18 15.49; H93 3.37 7.36 15.26; H94 2.00 6.24 15.36; H95 3.05 6.48 16.77"}}], "other_sorts_that_were_searched": [{"sort": "scission of its Si–NMe₂ bond", "equation": "SiMe₂(tBu)(NMe₂) → SiMe₂(tBu)* + NMe₂*", "outcome": "DFT followed it, but its top, its product or its rate was unsound, so its values are left out. As calculated it wasn't clearly faster than those that are given, though it might be."}], "rates": {"about": "Rates are by transition-state theory, from each named method's energies on r²SCAN+rVV10's structures, with a value for each temperature. The spread is the range of the methods' logarithms. rev-vdW-DF2 and optB88-vdW are close kin, so their agreement shows little. Gases are ideal, with their translation, rigid rotation, symmetry number and spin. Calculated vibrations are r²SCAN+rVV10's harmonic ones, of the whole molecule and of the surface's light atoms that it engages. A small imaginary one counts as real, and any under 50 cm⁻¹ is raised to that. Every site is taken to cover 0.2 nm², to match the calculated one, to ignore its neighbours and to trap each molecule that strikes it while it's empty. Desorption follows from that by detailed balance. “At once” marks a constant over kT/h, about 10¹³ s⁻¹, where this theory fails and no spread is given. A reaction's rate is how fast an unreacted site is converted for good, if that were its only reaction. A product can fall back until its by-product leaves, or until a further step uses it up, which is assumed to take a second. Only the time that a site spends unreacted is counted, so a rate can exceed that step's. An H atom that splits off an arriving molecule on a metal is assumed not to return. The rate includes the wait for a molecule, so it can't exceed the collisions, and methods that all reach that limit may still differ on the barrier. Tunnelling, other conformers and a weakly bound molecule's free gliding are left out, so the spread isn't the whole error. These are single steps on an ideal face, and not rates of growth.", "celsius": [150, 250, 350, 450], "gas_pressure_Pa": 10, "log10_collisions_with_a_site_per_second": [4.3, 4.3, 4.2, 4.2], "the_whole_molecule": {"vibrations": "calculated", "entropy_of_adsorption_J_per_mol_K_at_250_C_and_1_bar": -229, "desorption": {"log10_prefactor_per_second_at_250_C": 20.0, "arrhenius_activation_energy_eV_at_250_C": {"r²SCAN+rVV10": 1.21, "rev-vdW-DF2": 0.91, "optB88-vdW": 0.94}, "log10_rate_constant_per_second": {"r²SCAN+rVV10": [5.6, 8.3, 10.2, 11.5], "rev-vdW-DF2": [9.1, 11.2, 12.6, "at once"], "optB88-vdW": [8.7, 10.9, 12.3, "at once"], "spread": [3.5, 2.9, 2.4, null]}}, "log10_share_of_sites_taken_if_it_did_not_react": {"r²SCAN+rVV10": [-1.3, -4.1, -6.0, -7.3], "rev-vdW-DF2": [-4.8, -7.0, -8.4, -9.4], "optB88-vdW": [-4.4, -6.6, -8.1, -9.2], "spread": [3.5, 2.9, 2.4, 2.1]}}, "reactions": [{"equation": "SiMe₂(tBu)(NMe₂) → C₈H₂₀NSi* + H*, by C–H scission", "note": "By r²SCAN+rVV10 at 350 °C its H could return within a second, so its rate holds only if that H is carried off.", "vibrations": "calculated", "over_its_transition_state_from_the_bound_molecule": {"log10_prefactor_per_second_at_250_C": 12.5, "arrhenius_activation_energy_eV_at_250_C": {"r²SCAN+rVV10": 0.25, "rev-vdW-DF2": 0.26, "optB88-vdW": 0.34}, "log10_rate_constant_per_second": {"r²SCAN+rVV10": [9.5, 10.1, 10.5, 10.8], "rev-vdW-DF2": [9.4, 10.0, 10.4, 10.7], "optB88-vdW": [8.5, 9.3, 9.8, 10.2], "spread": [1.0, 0.8, 0.7, 0.6]}}, "log10_reverse_rate_constant_per_second": {"r²SCAN+rVV10": [-4.8, -1.2, 1.2, 2.9], "rev-vdW-DF2": [-3.2, 0.1, 2.2, 3.8], "optB88-vdW": [-2.7, 0.5, 2.6, 4.1], "spread": [2.1, 1.7, 1.4, 1.2]}, "log10_chance_that_a_colliding_molecule_reacts_before_it_leaves": {"r²SCAN+rVV10": [0.0, 0.0, -0.2, -0.8], "rev-vdW-DF2": [-0.2, -1.3, -2.2, -2.9], "optB88-vdW": [-0.4, -1.6, -2.5, -3.2], "spread": [0.4, 1.6, 2.3, 2.4]}, "log10_rate_per_site_per_second": {"r²SCAN+rVV10": [4.3, 4.3, 4.0, 3.4], "rev-vdW-DF2": [4.1, 3.0, 2.0, 1.3], "optB88-vdW": [3.9, 2.6, 1.7, 1.0], "spread": [0.4, 1.7, 2.3, 2.4]}}]}, "run_times": ["placing of the adsorbate's starts, by geometry alone: 5 s on 4 vCPUs (Intel Xeon).", "relaxations with a learned potential, and not DFT, 2 runs (95 atoms): 2 to 26 s each on one shared H100.", "anneals by molecular dynamics, and relaxations with a learned potential, and not DFT, 3 runs (95 atoms): 34 to 55 s each on one shared H100.", "search for poses with the learned potential PET-MAD-S 1.6.0 and D3 (95 atoms): 1,285 s on 16 vCPUs (AMD EPYC).", "r²SCAN+rVV10 relaxation, with the learned potential PET-MAD choosing the steps, 10 runs (64 to 95 atoms): 89 to 1,117 s each on 16 vCPUs (AMD EPYC, Intel Xeon).", "r²SCAN+rVV10 single point, with a search for lower electronic states, 9 runs (64 to 95 atoms): 486 to 1,868 s each on 16 vCPUs (AMD EPYC, Intel Xeon).", "r²SCAN+rVV10 relaxation of a molecule in the DFT code, with the learned potential PET-MAD choosing the steps (31 atoms): 48 s on 8 vCPUs (AMD EPYC).", "r²SCAN+rVV10 single point of a molecule in the DFT code, with a search for lower electronic states (31 atoms): 47 s on 8 vCPUs (AMD EPYC).", "search for the step's paths with the learned potential PET-MAD and D3(BJ), 2 runs (95 atoms): 863 to 2,446 s each on 16 vCPUs (AMD EPYC, Intel Xeon).", "r²SCAN+rVV10 search for saddles and their ends in the DFT code, with the learned potential PET-MAD choosing the steps, 2 runs (95 atoms): 1,977 to 34,896 s each on 32 vCPUs (Intel Xeon).", "rev-vdW-DF2 single point, with a search for lower electronic states, 5 runs (64 to 95 atoms): 253 to 1,057 s each on 16 vCPUs (AMD EPYC, Intel Xeon).", "optB88-vdW single point, with a search for lower electronic states, 5 runs (64 to 95 atoms): 310 to 1,126 s each on 16 vCPUs (AMD EPYC, Intel Xeon).", "RPBE single point, with a search for lower electronic states, 5 runs (64 to 95 atoms): 242 to 817 s each on 16 vCPUs (AMD EPYC, Intel Xeon).", "rev-vdW-DF2 single point of a molecule in the DFT code, with a search for lower electronic states (31 atoms): 50 s on 8 vCPUs (Intel Xeon).", "optB88-vdW single point of a molecule in the DFT code, with a search for lower electronic states (31 atoms): 55 s on 8 vCPUs (Intel Xeon).", "RPBE single point of a molecule in the DFT code, with a search for lower electronic states (31 atoms): 28 s on 8 vCPUs (Intel Xeon).", "rev-vdW-DF2 single points on 3 structures in the DFT code, with a search for lower electronic states (95 atoms): 1,988 s on 16 vCPUs (Intel Xeon).", "optB88-vdW single points on 3 structures in the DFT code, with a search for lower electronic states (95 atoms): 2,679 s on 16 vCPUs (Intel Xeon).", "RPBE single points on 3 structures in the DFT code, with a search for lower electronic states (95 atoms): 1,222 s on 16 vCPUs (AMD EPYC).", "search for the lowest product with the learned potential PET-MAD and D3(BJ) (95 atoms): 608 s on 16 vCPUs (AMD EPYC).", "r²SCAN+rVV10 search near a path's top in the DFT code, with the learned potential PET-MAD choosing the steps (95 atoms): 3,709 s on 16 vCPUs (Intel Xeon).", "r²SCAN+rVV10 force constants by finite differences in the DFT code, 10 runs (64 to 95 atoms): 912 to 9,536 s each on 16 vCPUs (AMD EPYC, Intel Xeon).", "r²SCAN+rVV10 force constants by finite differences in the DFT code (31 atoms): 2,394 s on 8 vCPUs (Intel Xeon)."]}